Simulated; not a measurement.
{"formula": "Ag3Co2Cl8", "space_group": "C2/m", "property": "magnetic ground state among collinear orders", "method": {"name": "r²SCAN+U (U = 2.3 eV on Co)", "program": "dft", "known_error": "On oxides and halides with a U in our tests, it told rightly whether a magnet has a net moment or is an antiferromagnet in 158 of 184, missed measured ordered moments by 0.3 μB on average, and gave an order to 10 of 11 that really have none. Its competing phases and elements may have used any of our builds. Put on one zero, their energies agreed within 0.13 meV per atom in nine of ten, but about one magnetic run in fifty ended in another state."}, "notes": ["The moments are spins alone, and a site's is that within a sphere whose radius is about 0.4 of its atom's shortest bond.", "A label such as Ag1 counts that element's sites, in the structure's order.", "The polarisation is averaged over about 0.1 eV.", "Moments that are too large can reverse the polarisation's sign, as they do in iron."], "caution": "Some of these results are doubtful; see the notes after them.", "structure": {"cell": {"a": 12.575, "b": 7.822, "c": 6.548, "beta": 107.82}, "sites": [["Ag", "2a", 0, 0, 0], ["Ag", "4h", 0, 0.2798, 0.5], ["Co", "4i", 0.3153, 0, 0.8637], ["Cl", "4i", 0.1232, 0, 0.737], ["Cl", "4i", 0.3584, 0, 0.2262], ["Cl", "8j", 0.1223, 0.2587, 0.2571]], "relaxed_in": "r²SCAN+U (U = 2.3 eV on Co)", "starting_structure": "a calculated one from the Alexandria database"}, "values": {"magnetic_order": "ferromagnetic", "kind_of_order_is_decided_in_this_method": true, "net_moment_μB_per_formula_unit": 5.11, "magnetisation_T": 0.19, "site_moments_μB": {"Ag1": -0.04, "Ag2": -0.15, "Co": 2.56}, "spin_polarisation_at_fermi_level_percent": 67, "list_of_orders": [{"order": "parallel spins", "energy_meV_per_magnetic_atom": 0}, {"order": "spins opposed in none of the Co–Co pairs at 4.44 Å, all at 4.79 Å and all at 5.99 Å", "energy_meV_per_magnetic_atom": 6.1}, {"order": "spins opposed in all of the Co–Co pairs at 4.44 Å, half at 4.79 Å and half at 5.99 Å", "energy_meV_per_magnetic_atom": 9.3}, {"order": "spins opposed in all of the Co–Co pairs at 4.44 Å, none at 4.79 Å and all at 5.99 Å", "energy_meV_per_magnetic_atom": 10.1}]}, "ground_state": {"method": "r²SCAN+U", "program": "dft", "energy_above_hull_meV_per_atom": 52}, "notes_on_the_results": {"notes": ["By their coarse meshes of k-points, the list's energies can be several meV off.", "This is the lowest state found from 13 collinear starts. The list's distances and energies, per Co, are from rougher runs with fewer k-points, on the structure relaxed from parallel spins. With the full k-points, and relaxed only where that promised a gain, the best other state lies 4.4 meV per Co higher. The list leaves out further states, from +10.2 up.", "The electrons with a U may settle in several states, and this is the lowest that a search found in this cell.", "It isn't a half-metal: the minority spin has a gap of 2.49 eV, but the Fermi level lies 0.08 eV below it.", "The crystal comes out as a metal with its U, which suits insulators: a U favours moments, and an order of charges or orbitals that would open a gap can be missed."]}}